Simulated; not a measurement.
{"material": "amorphous Ti₀.₈Sc₀.₂O₁.₃₈N₀.₃₅ on GaN", "family": "amorphous insulators on GaN and silicon carbide", "design": {"channel": "GaN", "host": "Ti", "guest": "Sc", "share": 0.2, "nitrogen": 0.2}, "what": "band alignment of amorphous Ti₀.₈Sc₀.₂O₁.₃₈N₀.₃₅ on GaN(0001)", "method": "The line-up is the mean of 10 stacks in r²SCAN, and the insulator's edges are the median of 6 vibrating cells in dielectric-dependent PBE0. All were quenched with the learned potential PET-MAD. The channel's edges are HSE06's, with spin–orbit coupling. The code is our DFT code, but for the channel's lattice and spin–orbit shift and the permittivity, which are VASP's. The interfaces are abrupt, with no interlayer. A stack has a gap if r²SCAN gives it over 0.3 eV at its one k-point. The others are averaged in, and the barriers are unsound if they are the majority. The optical permittivity is from r²SCAN in VASP.", "check_against_measurements": {"summary": "Barriers for holes were compared with 18 photoemission values from three groups, mostly of simple oxides on GaN. A change of insulator within one group's values was 0.63 eV off, against 1.03 eV for predicting no change, but among the metal oxides alone it was hardly better than predicting no change. Barriers for electrons failed the same check (1.6 eV off, no better than no change), and oxynitrides, the interface's own dipole and the other properties are unchecked.", "properties": {"barrier for holes": {"bar": "missed, with an error in a change of 0.63 eV, where 0.5 was allowed and predicting no change gives 1.03", "least_change_taken_as_resolved": "0.65 eV"}}, "failed": {"barrier for electrons": "an error in a change of 1.63 eV, against a bar of 0.50 and 1.60 for predicting no change"}}, "known_limit": "Against 12 measured cases on GaN and SiC, ten of this method's conduction edges were within about 0.8 eV, as often high as low. MgO's was about 3 eV too low, and that of an oxide of Al and Ti 1.5 eV too high. So a change in the barrier for electrons between insulators was no better than predicting none.", "caveats": ["By our own rule, a cell is partly crystallised if its cations' strongest Bragg peak is over half a perfect crystal's. Glassy ones have 0.15 to 0.4 of it, and some lie between.", "The hybrid's gaps of these glasses can miss those of real films by about 2 eV either way. Silica's is 9.9 eV against a measured 8.9 (Afanas'ev and Stesmans, 2000), and MgO's barriers on GaN are 2.3 eV for holes and 0.1 for electrons, against a measured 1.2 and 2.8 (Supardan and colleagues, 2019)."], "against_photoemission": "This very pair wasn't compared. In the check's TiO₂ on GaN, the insulator's conduction edge over the channel's valence edge is 0.53 eV above one group's measured value, and the barrier for holes is 0.34 eV above one group's measured value. Nitrogen moves the valence edge, and this design may miss by another amount.", "percent_of_stacks_with_a_gap": 90.0, "channel_gap_ev": 3.154, "values": {"electron_barrier_ev": 0.408, "hole_barrier_ev": -0.039, "insulator_gap_ev": 3.523}, "standard_errors_of_sampling": {"electron_barrier_ev": 0.101, "hole_barrier_ev": 0.109, "insulator_gap_ev": 0.07}, "partly_crystallised_but_counted_with_the_rest": {"stacks": "0 of 10", "cells_of_the_glass": "1 of 6"}, "definitions": "The barrier for holes is the channel's valence edge less the insulator's, and that for electrons is the insulator's conduction edge less the channel's. By our own rule, the glass's valence edge passes over one filled level for every 20 anions, which in oxides usually puts it 0.2 to 0.7 eV under the highest, and with nitrogen can put it further. Its conduction edge passes over up to as many empty levels that are spread over fewer than ten atoms.", "run_times": ["r²SCAN and HSE06 on the channel's crystal in our DFT code (4 atoms): 11 s on 16 vCPUs (Intel Xeon).", "melt, quench and vibrations of the glass with PET-MAD, 6 runs (109 atoms): 1,769 to 2,134 s each on 4 vCPUs (AMD EPYC).", "r²SCAN relaxation of the glass in our DFT code, 6 runs (109 atoms): 274 to 706 s each on 16 vCPUs (Intel Xeon).", "levels of the glass in our DFT code, once with HSE06 and twice with dielectric-dependent PBE0, 6 runs (109 atoms): 483 to 839 s each on 16 vCPUs (Intel Xeon).", "melt and quench of the insulator on the channel with PET-MAD, 10 runs (288 atoms): 1,456 to 1,763 s each on 16 vCPUs (AMD EPYC).", "r²SCAN relaxation of the stack in our DFT code, 10 runs (378 atoms): 336 to 962 s each on 16 vCPUs (AMD EPYC, Intel Xeon)."]}